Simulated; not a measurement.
{"formula": "Na2BaCuV2O8", "space_group": "C2/c", "property": "refractive index and optical absorption", "method": {"name": "r²SCAN by independent particles, moved to HSE06's gap, without excitons, local fields, phonons or spin–orbit coupling", "program": "dft", "known_error": "We have no test on magnets, and in our tests on 54 other crystals with direct gaps over 1.2 eV, it missed the refractive index measured below the gap by 3% on average."}, "notes": ["The onsets share the error of HSE06's gap. In our tests on nine magnetic oxides of copper, HSE06's gap was always wider than the measured one, by 1.4 eV on average.", "The remaining notes are on the crystal's structure and ground state.", "r²SCAN can choose the wrong magnetic order, or give one to a crystal that really has none."], "caution": "Some of these results are doubtful; see the notes after them.", "structure": {"cell": {"a": 9.352, "b": 5.712, "c": 13.994, "beta": 92.92}, "sites": [["Na", "8f", 0.1608, 0.4267, 0.0882], ["Ba", "4e", 0, 0.8837, 0.25], ["Cu", "4a", 0, 0, 0], ["V", "8f", 0.1776, 0.4194, 0.3716], ["O", "8f", 0.0555, 0.1953, 0.3944], ["O", "8f", 0.1277, 0.3279, 0.9229], ["O", "8f", 0.1514, 0.1453, 0.5839], ["O", "8f", 0.1821, 0.4685, 0.253]], "relaxed_in": "r²SCAN", "starting_structure": "a measured one from the Crystallography Open Database"}, "values": {"refractive_index_at_long_wavelengths": 1.91, "electronic_permittivity": 3.65, "refractive_index_at_589_nm": 1.95, "refractive_index_at_589_nm_by_polarisation": {"along b": 1.94, "at 30° from a": 1.95, "at 33° from c": 1.96}, "birefringence_at_long_wavelengths": 0.02, "birefringence_at_589_nm": 0.02, "abbe_number": 32, "onset_of_direct_absorption_at_1_per_μm_eV": 3.92, "onset_above_band_gap_eV": 0.0, "onset_of_direct_absorption_at_10_per_μm_eV": 4.69, "direct_absorption_at_589_nm_per_μm": 0, "efficiency_of_an_ideal_solar_cell_0.5_μm_thick_by_direct_absorption_percent": 0.1}, "ground_state": {"method": "r²SCAN", "program": "dft", "energy_above_hull_meV_per_atom": 1, "magnetic_order": "antiferromagnetic"}, "notes_on_the_results": {"notes": ["Every transition is moved up by 2.14 eV, which makes the least direct gap 3.92 eV, as in HSE06. That is also its band gap.", "The transition across r²SCAN's least direct gap is weak: its Kane energy 2|p|²/m is 0.01 eV, as a mean over polarisations. Several states lie at each end, and the Kane energy is summed over those at one end. The first transition at that point whose mean Kane energy is 1 eV or more lies 2.54 eV higher.", "Some polarisation reaches 1 per μm at 3.92 eV, but from 4.06 to 4.37 eV none does, and only at 4.58 eV do they all. The first polarisation lies along a and the last at 17° from c, 78° apart. In between, the strongest absorption falls back to 0.00 per μm, at 4.21 eV.", "Up to 11 eV, the mean ε₂, smoothed, has peaks of 1.1 at 4.9 eV, 1.8 at 5.9 eV, 5.0 at 8.1 eV and 4.3 at 10.2 eV.", "The shift exceeds the gap that it corrects, so the strength of the absorption near the edge is uncertain. Where that absorption is strong, the index is uncertain too, even at long wavelengths. In a magnet one shift for all transitions is crude, and those within an ion's own shell, which colour many such crystals, are missing.", "A weaker band lies below the main absorption, and the onset at 1 per μm may be either's.", "The remaining notes are on the crystal's structure and ground state.", "Without a U, the gap in r²SCAN of a compound with moments on an open d shell can be several times too narrow."]}, "run_times": {"this_property": ["HSE06 single point with band energies (56 atoms, 12 k-points, bands at 6 k-points, spin-polarised): 2.0 min on 32 vCPUs (AMD EPYC).", "r²SCAN single point with independent-particle optics, 2 runs (56 atoms, 64 k-points, spin-polarised): 4.3 min (1 k-point for the optics, 138 empty bands) and 2.4 h (222 empty bands) on 16 vCPUs (AMD EPYC).", "Together these used 40 vCPU-hours."]}}